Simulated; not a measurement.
{"property": "binding of a point defect to a dislocation", "host": "GaAs", "host_structure": "zinc-blende", "dislocation": "perfect 60° dislocation", "burgers_vector": "1/2⟨110⟩, 4.01 Å long", "line": "⟨110⟩", "glide_plane": "{111}", "core": "Ga core", "form": "glide set, with a 5/7 ring and a single period (rings as seen along the line)", "defect": "Mg in place of Ga", "series": ["Substitutes for Ga, and its vacancy, at the perfect 60° dislocation (Ga core) in GaAs, by defect", "Mg in place of Ga at the dislocations of GaAs, by dislocation"], "definition": "The defect's energy in the perfect crystal less that at its best place found at the core, each over the same cell without it, so that a positive value means attraction. The defect is defined by the atoms added and removed, and may take any shape. The main value has the Fermi level at the middle of each method's own gap, and on each side the charge that HSE06 makes stable there, among those found. The cores' own bands keep their filling.", "cell": "A periodic cell of 576 atoms, 16.0 Å long along the line, has two straight dislocations of opposite sign. Each lies 20 Å from the nearest other, and the cell was strained to cancel its mean stress, except along the line. They were begun undissociated, and the cell is too small for widely split partials. The two cores are chemically unlike, and can carry opposite charges, which shifts each one's electrostatic potential. One dislocation takes the defect.", "method": "Plane-wave PAW DFT in our DFT code, at 0 K, with no vibrations or spin–orbit coupling. Every run has a cutoff of 330 eV (the middle of its fade, and below the program's default for many elements), with our DFT code's larger frozen core for As, and Gaussian smearing of 0.01 eV. r²SCAN relaxed the structures, at its own lattice. The values in HSE06 and a dielectric-dependent r²SCAN hybrid (8.6% exact exchange, which is 1/ε∞ in r²SCAN) are single points on those. Each supercell's energy follows our DFT code's search for lower electronic states, magnetic ones included. The reference is a perfect supercell of 576 atoms with the same length along the line. Forces are under 0.02 eV/Å, at the k-point (¼, ¼, ¼). Charged cells have Kumagai and Oba's correction, with r²SCAN's static permittivity (a mean of 13.7), and the two cells are aligned by the potential at the atoms farthest from the cores. A charge counts only where our own test finds its carriers bound to the defect, and not spread through the cell or along a core. A carrier that only a hybrid's own relaxation would trap is missed.", "search": "At the core the learned potential PET-MAD made 56 relaxations, from unlike sites and from random leaps. At each charge of the main search another learned potential relaxed 35 starts. DFT relaxed 22 structures: the lowest of those and some sites picked for their strain or bonding, and at other charges its own lowest and some with a bond opened. The perfect crystal was searched likewise, with 3 in DFT.", "known_errors": "This kind of calculation missed its small check against measurements. In Si, r²SCAN binds neutral O 44% and neutral B 90% more strongly than measured, and neutral Au 53% more weakly, though measurements average over sites. A weaker check of sites, mostly against images of nitride alloys, passed with 9 of 10: in eight cases in GaN, AlN and diamond (four from one experiment) r²SCAN puts the solute on the observed side of the core, as its size alone would, and in GaN it picks the dislocation that gathers more Al, but not the one that gathers more Mg. Binding energies in other hosts, and the charge levels, are unchecked. In 15 repeats, a cell with 1.8 times the atoms changed r²SCAN's binding by 0.025 eV (3%) on average, and by up to 0.08 eV (20%) for a charged dopant in GaAs. In 5, a longer line changed it by 0.016 eV (1%) on average. In 29 random cases, two searches from different seeds, one twice as wide and neither with exchanges of atoms, gave main values within 0.05 eV in 25. For a vacancy and an interstitial in SiC they differed by 0.6 and 0.7 eV (19 and 66%). In 6 cases the energy at some charge differed by over 0.1 eV, so the other charges and the levels are less sure. On 67 bindings in 14 semiconductors, r²SCAN in VASP differed by 0.024 eV (2%) on average, and at most by 0.18 eV (43%), for Cu in InP. That leaves out five in which VASP ended in another spin state, and those in which it gave no value. In 58 tests of r²SCAN, PBEsol and RPBE on small cells, these settings gave forces within 0.5% of those at 600 eV with the default cores.", "doubts": ["A charged defect's binding here includes the electrostatic potential of a charged line, which depends on the distance to the other core, and in a real crystal on its screening."], "charge": {"at_the_core": -1, "in_the_perfect_crystal": -1}, "binding_energy_eV": {"r²SCAN": 0.68, "HSE06": 0.7, "dielectric-dependent r²SCAN hybrid": 0.7}, "agreement": "All find attraction. They span 0.02 eV, or 3% of their mean size.", "by_charge": {"+3": {"r²SCAN at the core": "leaves holes in a band", "r²SCAN in the perfect crystal": "not calculated"}, "+1": {"r²SCAN at the core": "3 As + 3 Ga at 2.55–3.11 Å, 0.0 μB, but not stable while the clean core is neutral, so the core itself may hold these carriers", "r²SCAN in the perfect crystal": "leaves holes in a band"}, "0": {"r²SCAN at the core": "3 As + 2 Ga at 2.56–3.13 Å, 1.0 μB, but not stable while the clean core is neutral, so the core itself may hold these carriers", "r²SCAN in the perfect crystal": "leaves holes in a band"}, "−1": {"r²SCAN at the core": "4 As at 2.57–2.69 Å, 0.0 μB", "r²SCAN in the perfect crystal": "4 As at 2.54 Å, 0.0 μB", "binding_eV": {"r²SCAN": 0.68, "HSE06": 0.7}}}, "charge_levels": {"about": "Transitions between the charges that count, in eV above the perfect crystal's valence edge, so with no shallow, hydrogen-like ones. HSE06 has only the charges that r²SCAN makes stable in or near its gap, at the core or in the crystal. The core's are given only within the window in which the clean core stays neutral, as judged by the clean array's bands and by opening or forming a bond to trap two carriers, with like trials of one.", "r²SCAN": {"crystal's_gap": 0.96, "in_the_perfect_crystal": "none found", "window": [0.16, 0.72], "at_the_core": "none found", "binding_eV_with_the_Fermi_level_at_the_window's_ends": [0.68, 0.68]}, "HSE06": {"crystal's_gap": 1.36, "in_the_perfect_crystal": "none found", "window": [0.17, 1.08], "at_the_core": "none found", "binding_eV_with_the_Fermi_level_at_the_window's_ends": [0.71, 0.7]}}, "by_place": {"about": "r²SCAN's binding at each unlike place that it relaxed, with the charge −1 there and in the perfect crystal.", "columns": ["x from the core's middle (Å)", "y", "the clean site's volume (% over the crystal's)", "nearest atoms", "binding (eV)"], "rows": [[2.3, -2.6, 10.3, "4 As at 2.57–2.69 Å", 0.68], [-1.4, -2.7, 8.7, "4 As at 2.57–2.65 Å", 0.65], [-3.2, 0.6, -1.1, "4 As at 2.53–2.61 Å", 0.43], [-9.5, -9.4, 0.2, "4 As at 2.54–2.55 Å", 0.0, "between the dislocations"], [0.2, 0.7, 16.6, "3 As + 1 Ga at 2.52–2.84 Å", -0.06], [2.3, 0.8, -1.6, "3 As + 1 Ga at 2.48–2.58 Å", -0.36], [1.8, 4.0, -6.6, "4 As at 2.47–2.52 Å", -0.47], [-0.3, 0.8, 16.6, "3 As + 3 Ga at 2.58–3.09 Å", -0.53]]}, "structures_in_r²SCAN": {"about": "Of the main states. Atoms are given in Å from the guest, with z along the line, and at the core y normal to {111}. The crystal's nearest neighbours are 2.45 Å apart. A Löwdin charge depends on its basis, and suits only a comparison of the two places.", "clean_core": {"period_ang": 4.01, "in_8.02_ang_of_line": {"rings_of_3_4_5_or_7_atoms": {"5": 2, "7": 6}, "atoms_without_their_four_usual_neighbours": {"Ga bonded to 2 As and 1 Ga": 2, "Ga bonded to 3 As and 1 Ga": 2}}, "shortest_and_longest_bonds_ang": {"Ga–As": [2.38, 2.65], "Ga–Ga": [2.42, 2.42]}, "least_and_greatest_bond_angle_deg": [93, 143]}, "at_the_core": {"ang_from_the_core's_middle": 3.5, "side": "away from the extra half-plane (stretched)", "clean_site's_Voronoi_volume_percent_over_the_crystal's": 10.3, "clean_site's_neighbours": {"As": 4}, "electron's_potential_energy_at_the_clean_site_over_the_far_atoms'_eV": -0.25, "nearest_atoms": "4 As at 2.57–2.69 Å", "ang_off_its_site": 0.14, "host_atoms_that_moved_over_0.3_bonds": 0, "Lowdin_charge_e": 1.42, "moment_added_to_the_cell_muB": 0.0, "charge_correction_eV": 0.05, "atoms": ["Mg 0.00 0.00 0.00", "As 1.30 -0.94 -2.01", "As 1.32 -0.91 2.03", "As 0.85 2.46 0.30", "As -2.56 -0.76 -0.35", "Ga -0.12 3.47 -1.65", "Ga 0.19 -0.05 -4.00", "Ga 0.21 -0.03 4.00", "Ga 1.14 -3.37 1.98", "Ga -2.48 -3.27 -0.24", "Ga 1.14 -3.39 -2.07", "Ga -3.85 -0.09 1.60", "Ga 3.69 -0.16 -1.94", "Ga -0.12 3.49 2.29", "Ga 3.71 -0.16 2.10"]}, "in_the_perfect_crystal": {"nearest_atoms": "4 As at 2.54 Å", "ang_off_its_site": 0.0, "host_atoms_that_moved_over_0.3_bonds": 0, "Lowdin_charge_e": 1.43, "moment_added_to_the_cell_muB": 0.0, "charge_correction_eV": 0.05, "atoms": ["Mg 0.00 0.00 0.00", "As 1.20 -0.85 2.07", "As 1.20 -0.85 -2.07", "As -2.39 -0.85 0.00", "As 0.00 2.54 0.00", "Ga 0.03 -0.02 -4.01", "Ga 0.03 -0.02 4.01", "Ga -3.49 -0.02 -1.99", "Ga -1.14 3.30 -1.99", "Ga -3.49 -0.02 1.99", "Ga -1.14 3.30 1.99", "Ga -2.35 -3.27 0.00", "Ga 2.30 3.30 0.00", "Ga 3.47 -0.02 -2.03", "Ga 3.47 -0.02 2.03", "Ga 1.18 -3.27 -2.03", "Ga 1.18 -3.27 2.03"]}}, "run_times": ["r²SCAN relaxation of the host alone in the dipole's cell, with a search for lower electronic states, in our DFT code (576 atoms): 45 s on one H200.", "a search of a defect's sites and shapes, with the learned potential PET-MAD, 2 runs (576 atoms): 301 to 307 s each on 16 vCPUs (AMD EPYC).", "r²SCAN relaxation of the defect in the dipole's cell, with a search for lower electronic states, in our DFT code, 19 runs (576 atoms): 44 to 119 s each on one H200.", "relaxations with a learned potential, and not DFT, 7 runs (576 atoms): 4 to 10 s each on one shared H100.", "r²SCAN relaxation of the defect in the dipole's cell, with a search for lower electronic states, in our DFT code, 3 runs (576 atoms): 52 to 65 s each on one H100.", "r²SCAN relaxation of the host after the guest has left, in the dipole's cell, with a search for lower electronic states, in our DFT code, 4 runs (576 atoms): 51 to 61 s each on one H100.", "HSE06 single point of the defect in the dipole's cell, with a search for lower electronic states, in our DFT code, 2 runs (576 atoms): 105 to 111 s each on one H200.", "HSE06 single point of the host alone in the dipole's cell, with a search for lower electronic states, in our DFT code (576 atoms): 92 s on one H200.", "r²SCAN relaxation of carriers that the clean core traps, in the dipole's cell, with a search for lower electronic states, in our DFT code, 5 runs (576 atoms): 67 to 129 s each on one H100.", "r²SCAN relaxation of carriers that the clean core traps, in the dipole's cell, with a search for lower electronic states, in our DFT code (576 atoms): 73 s on one H200.", "dielectric-dependent r²SCAN hybrid single point of the defect in the dipole's cell, with a search for lower electronic states, in our DFT code (576 atoms): 125 s on one H200.", "dielectric-dependent r²SCAN hybrid single point of the host alone in the dipole's cell, with a search for lower electronic states, in our DFT code (576 atoms): 111 s on one H200.", "r²SCAN relaxation of the host alone in the perfect supercell, with a search for lower electronic states, in our DFT code (576 atoms): 41 s on one H100.", "r²SCAN relaxation of the defect in the perfect supercell, with a search for lower electronic states, in our DFT code, 2 runs (576 atoms): 45 to 92 s each on one H200.", "r²SCAN relaxation of the defect in the perfect supercell, with a search for lower electronic states, in our DFT code (576 atoms): 62 s on one H100.", "HSE06 single point of the defect in the perfect supercell, with a search for lower electronic states, in our DFT code (576 atoms): 100 s on one H200.", "HSE06 single point of the host alone in the perfect supercell, with a search for lower electronic states, in our DFT code (576 atoms): 87 s on one H200.", "dielectric-dependent r²SCAN hybrid single point of the defect in the perfect supercell, with a search for lower electronic states, in our DFT code (576 atoms): 122 s on one H200.", "dielectric-dependent r²SCAN hybrid single point of the host alone in the perfect supercell, with a search for lower electronic states, in our DFT code (576 atoms): 114 s on one H200."]}